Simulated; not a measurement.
{"formula": "AgZn2AlTe4", "space_group": "I-42m", "property": "doping limits", "method": {"name": "r²SCAN+rVV10 supercells of the charged native defects, at one k-point, corrected for their size, and set against HSE06's band edges", "program": "VASP 6.6.1, with our DFT code for the band edges and the permittivity, and pydefect 0.10.1 for the correction", "known_error": "Where two crystals' limits differed by 0.75 eV or more, the one with the lower value had reached the higher measured carrier density in 26 of 26 p-type pairs, mostly against three oxides, and 36 of 47 n-type ones, and in wide gaps the limits can be too hopeful by 0.7 eV or more."}, "notes": ["The limits are from vacancies of Ag, Zn, Al and Te; interstitial Ag, Zn, Al and Te; the antisites Te on Ag, Te on Zn, Te on Al, Ag on Te, Zn on Te, Zn on Ag, Al on Te, Al on Ag, Al on Zn, Ag on Zn, Ag on Al and Zn on Al. Net charges are in brackets, with any spin. With its electrons paired, each is taken at its usual charges, or, if it has none, at growing charges of both signs, up to one that is too great for it, and beyond 4 only as far as its ions' full charges lead. Unpaired electrons are tried where one of those states has a level for them. A listed state needn't be the defect's stable one anywhere in the gap, and at a high charge may include carriers that the host traps beside it. The supercell has 48 atoms, and its images lie 11.5 Å apart. There, at one mean-value k-point, away from Γ, VASP relaxed 83 defect structures with PBEsol, and then, with r²SCAN+rVV10, each defect's best at each charge that it held. A relaxation stops, often at its first step in the second functional, once it is predicted to gain under 4 meV more in the first or 8 meV in the second, and that gain is counted. One that runs out of steps may have up to 50 meV left. The size correction (after Kumagai and Oba) uses a static permittivity of 10.0 to 10.1 by axis.", "A limit is the Fermi level at which the first of these native defects costs nothing, and says nothing of whether a dopant dissolves or is shallow.", "The remaining notes are on the crystal's structure and ground state.", "r²SCAN+rVV10 puts Cu's and Ag's filled d levels too high, so such a compound's gap is typically 0.6 to 1.1 eV too narrow, and can close.", "With spin–orbit coupling a gap in r²SCAN+rVV10 is usually too narrow, so it needn't be nearer the real one than the gap without."], "caution": "Some of these results are doubtful; see the notes after them.", "values": {"host_band_gap_eV": 2.08, "p_type_limit_above_valence_band_eV": 0.26, "n_type_limit_below_conduction_band_eV": 0.97, "growth_for_these_limits": "the best for each doping"}, "structure": {"cell": {"a": 6.202, "c": 12.129}, "sites": [["Ag", "2a", 0, 0, 0], ["Zn", "4d", 0, 0.5, 0.25], ["Al", "2b", 0, 0, 0.5], ["Te", "8i", 0.2406, 0.2406, 0.3719]], "relaxed_in": "r²SCAN+rVV10", "starting_structure": "a calculated one, made by putting other elements into a structure from the Materials Project or the Crystallography Open Database and relaxing it with the learned potential PET-OMat"}, "ground_state": {"method": "r²SCAN+rVV10", "program": "our DFT code", "energy_above_hull_meV_per_atom": 5, "magnetic_order": "none"}, "notes_on_the_results": {"notes": ["Aligned by the mean electrostatic potential, HSE06's valence-band top lies 0.29 eV below r²SCAN+rVV10's, and its conduction-band bottom 0.18 eV above r²SCAN+rVV10's, whose gap is 1.61 eV with the supercell's settings. These values leave out spin–orbit coupling, which narrows the ground state's gap by 0.22 eV. The chemical potentials are bounded by the crystal's competing phases, calculated in our DFT code with r²SCAN+rVV10 at 0 K. Any lower form of its own formula is ignored. These energies put the crystal 5 meV per atom above its competing phases of other formulas, which is within the functional's error, so it is taken as level with them, which narrows the chemical potentials' range or fixes them.", "p-type limit: 0.26 eV, counted from the valence-band top into the gap. With the Fermi level there, Zn on Ag (+) costs nothing. By HSE06's edges that is too near the edge to tell whether p-type doping is hindered. This is with chemical potentials, counted from the elements at 0 K, of −0.12 eV for Ag, −1.07 eV for Zn, −1.47 eV for Al and 0.00 eV for Te, in equilibrium with elemental Te, solid ZnTe from the Materials Project, solid AgAlTe₂ from the Materials Project and solid Ag₂Te from the Materials Project.", "In that growth, with the Fermi level at the valence-band top, the formation energies, in the order in which the donors would pin it, are −0.26 eV for Zn on Ag (+), −0.23 eV for Al on Zn (+), 0.10 eV for Al on Ag (2+), 0.38 eV for interstitial Ag (+), 1.07 eV for interstitial Zn (2+), 1.78 eV for Te on Ag (3+), 1.19 eV for Te on Zn (2+), 1.80 eV for interstitial Al (3+), 1.34 eV for Te on Ag (2+, spin 1/2), 1.99 eV for the Te vacancy (2+), 1.06 eV for Te on Al (+), 1.19 eV for Te on Zn (+, spin 1/2), 2.43 eV for interstitial Al (2+, spin 1/2), 1.24 eV for Te on Ag (+), 4.22 eV for Al on Te (3+), 3.24 eV for Zn on Te (2+), 1.67 eV for Al on Ag (+, spin 1/2), 2.18 eV for interstitial Zn (+, spin 1/2), 4.37 eV for Al on Te (2+, spin 1/2), 2.28 eV for Ag on Te (+), 3.13 eV for the Te vacancy (+, spin 1/2), 3.61 eV for Zn on Te (+, spin 1/2) and 4.50 eV for Al on Te (+). Where a defect costs more at a greater charge, by these energies it never takes that charge with the Fermi level in the gap. Zn on Ag (+) has 4 Te at 2.68 Å, where Ag had 4 Te at 2.76 Å.", "n-type limit: 0.97 eV, counted from the conduction-band bottom into the gap. With the Fermi level there, the Ag vacancy (−) and Ag on Zn (−) cost nothing. This is with chemical potentials, counted from the elements at 0 K, of 0.00 eV for Ag, −0.75 eV for Zn, −0.95 eV for Al and −0.32 eV for Te, in equilibrium with elemental Ag, solid ZnTe from the Materials Project and solid AgAlTe₂ from the Materials Project.", "In that growth, with the Fermi level at the conduction-band bottom, the formation energies, in the order in which the acceptors would pin it, are −0.97 eV for the Ag vacancy (−), −0.97 eV for Ag on Zn (−), −0.95 eV for Zn on Al (−), −1.52 eV for the Zn vacancy (2−), −1.09 eV for Ag on Al (2−), −1.13 eV for the Al vacancy (3−), −0.44 eV for the Al vacancy (2−, spin 1/2), −0.09 eV for Ag on Al (−, spin 1/2), 0.12 eV for the Zn vacancy (−, spin 1/2), 1.94 eV for the Te vacancy (3−, spin 1/2), 1.38 eV for the Te vacancy (2−), 2.68 eV for Ag on Te (3−), 3.92 eV for Zn on Te (4−), 3.30 eV for interstitial Te (3−, spin 1/2), 3.45 eV for Al on Te (3−), 3.50 eV for Zn on Te (3−, spin 1/2), 2.42 eV for interstitial Te (2−), 2.47 eV for Ag on Te (2−, spin 1/2), 2.96 eV for Al on Te (2−, spin 1/2), 3.05 eV for Zn on Te (2−), 1.87 eV for the Te vacancy (−, spin 1/2), 2.12 eV for Ag on Te (−), 2.85 eV for interstitial Te (−, spin 1/2), 3.16 eV for Al on Te (−) and 3.16 eV for Zn on Te (−, spin 1/2). Where a defect costs more at a greater charge, by these energies it never takes that charge with the Fermi level in the gap. Around the Ag vacancy (−), its 4 nearest Te (at first 2.76 Å away) move about 0.2 Å inwards.", "Te on Zn (4+), Te on Zn (3+), Te on Al (3+), Te on Al (2+), Ag on Te (3+), Ag on Te (2+), Zn on Te (4+), Zn on Te (3+), Al on Te (5+) and Al on Te (4+) are left out, since each doesn't hold that charge here, and takes electrons from the valence band or from distant atoms. Whether a defect holds a charge was tested only in PBEsol or r²SCAN, so a state that is left out might be held with the Fermi level between r²SCAN's band edge and HSE06's. The p-type limit lies beyond r²SCAN's own band edge, so such a state could pin the Fermi level sooner. A hole or an electron in a wide orbital that is made of a band's own states is taken to move with that band's edge from r²SCAN to HSE06. The formation energies above include that change, which is 0.29 eV for the Zn vacancy (−, spin 1/2)."]}, "run_times": {"this_property": ["Our DFT code, r²SCAN single point, 2 runs (8 atoms): 8 s (36 k-points) and 14 s (200 k-points) on 4 vCPUs (Intel Xeon 6975P-C).", "Our DFT code, r²SCAN single point with band energies, 3 runs (8 atoms): from 8 s (36 k-points, bands at 13 k-points) to 22 s (36 k-points, bands at 49 k-points) on 4 vCPUs, summing to 38 s.", "Our DFT code, HSE06 single point with band energies (8 atoms, 75 k-points, bands at 2 k-points): 61 s on 16 vCPUs (Intel Xeon).", "Our DFT code, r²SCAN DFPT Γ-point phonons, permittivity and Born charges with their ground state (8 atoms, 75 k-points, 7×7×7 k-mesh for the density and further k-points of its own for the field's response): 3.4 min on 4 vCPUs (Intel Xeon 6975P-C).", "pydefect, finite-size charge corrections, 134 runs: 2 to 4 s each on 4 vCPUs, summing to 5.2 min.", "Its runs, timed or not, include those on the perfect crystal, and any on an element, but not those behind its hull of competing phases."]}}